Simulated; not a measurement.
{"formula": "NbVO4", "space_group": "I4_1md", "property": "phonon spectrum", "method": {"name": "harmonic phonons by finite displacements in r²SCAN+U", "program": "Our DFT code for the forces and phonopy 4.13 for the interpolation, with our own scripts for the force constants and sums", "known_error": "In our tests of r²SCAN, 11 of 136 crystals with a measured structure had an imaginary mode, and in 7 crystals whose lowest mode was at 20i to 73i cm⁻¹, VASP's lay within 9 cm⁻¹ of it."}, "notes": ["The force constants are from frozen waves at 4 distinct wavevectors, on a superlattice that is at least 11 Å across.", "The LO–TO splitting is from Born charges and ε∞ found by perturbation theory in our DFT code with PBEsol+U, on the crystal as relaxed in PBEsol+U, with a U of 2.4 eV on V, so the longitudinal modes and the highest frequency are less sure than the rest.", "The zone's boundary is listed only where a wave doubles the cell.", "The dispersion's lines are in the reciprocal axes of the conventional cell, and run from Γ up to the wave that doubles the primitive cell. A point with * is interpolated, which is least sure for the lowest branches, and can make a real mode imaginary. At ζ = 0 the longitudinal modes have their shift for that direction. A mode with * that lies below the lowest calculated one may be the interpolation's own error.", "A negative frequency is an imaginary one.", "Wavevectors q are in the reciprocal axes of the conventional cell.", "The remaining notes are on the crystal's structure and ground state.", "In our tests on oxides, the gap in r²SCAN with a U missed measured ones by 0.5 eV on average, and was about as often too wide as too narrow.", "r²SCAN+U can choose the wrong magnetic order, or give one to a crystal that really has none."], "caution": "Some of these results are doubtful; see the notes after them.", "values": {"has_imaginary_modes": true, "most_imaginary_frequency_cm-1": -59, "most_imaginary_at": "q = (0, 0, 1)", "highest_frequency_cm-1": 820, "optical_frequencies_at_gamma_cm-1": [69, 69, 140, 169, 169, 175, 224, 224, 275, 281, 281, 286, 314, 328, 328, 336, 351, 351, 369, 416, 433, 435, 457, 457, 472, 472, 517, 583, 583, 588, 628, 737, 818], "frequencies_at_zone_boundary_cm-1": {"q = (0, 0, 1)": [-59, -59, 138, 138, 142, 142, 218, 218, 242, 242, 274, 274, 282, 282, 311, 311, 317, 317, 347, 347, 365, 365, 397, 397, 439, 439, 458, 458, 511, 511, 597, 597, 666, 666, 792, 792], "q = (1/2, 0, 1/2)": [7, 95, 134, 160, 163, 176, 208, 216, 225, 237, 238, 274, 281, 292, 298, 307, 311, 328, 331, 362, 372, 388, 397, 418, 438, 445, 471, 489, 502, 541, 580, 596, 661, 690, 770, 784], "q = (1/2, 1/2, 0)": [83, 83, 140, 140, 177, 177, 183, 183, 235, 235, 263, 263, 277, 277, 307, 307, 329, 329, 365, 365, 382, 382, 416, 416, 439, 439, 493, 493, 541, 541, 553, 553, 682, 682, 796, 796]}, "dispersion_cm-1": {"(ζ, 0, 0)": {"ζ = 0": [0, 0, 0, 69, 140, 141, 169, 175, 224, 224, 257, 275, 281, 286, 313, 314, 328, 336, 337, 351, 369, 374, 416, 433, 435, 457, 472, 472, 517, 534, 583, 588, 628, 737, 739, 818], "ζ = 1/2*": [-18, 65, 107, 115, 161, 181, 185, 209, 217, 235, 256, 279, 279, 284, 298, 319, 323, 341, 344, 349, 377, 387, 393, 418, 435, 452, 460, 473, 513, 540, 578, 594, 645, 705, 774, 814], "ζ = 1": [-59, -59, 138, 138, 142, 142, 218, 218, 242, 242, 274, 274, 282, 282, 311, 311, 317, 317, 347, 347, 365, 365, 397, 397, 439, 439, 458, 458, 511, 511, 597, 597, 666, 666, 792, 792]}, "(ζ, ζ, 0)": {"ζ = 0": [0, 0, 0, 69, 140, 141, 169, 175, 224, 224, 257, 275, 281, 286, 313, 314, 328, 336, 337, 351, 369, 374, 416, 433, 435, 457, 472, 472, 517, 534, 583, 588, 628, 737, 739, 818], "ζ = 1/4*": [64, 102, 109, 134, 142, 149, 162, 194, 201, 212, 253, 270, 284, 290, 315, 316, 321, 336, 361, 366, 370, 379, 402, 430, 434, 454, 473, 478, 527, 545, 562, 578, 648, 717, 757, 819], "ζ = 1/2": [83, 83, 140, 140, 177, 177, 183, 183, 235, 235, 263, 263, 277, 277, 307, 307, 329, 329, 365, 365, 382, 382, 416, 416, 439, 439, 493, 493, 541, 541, 553, 553, 682, 682, 796, 796]}, "(0, 0, ζ)": {"ζ = 0": [0, 0, 0, 69, 69, 140, 169, 169, 175, 224, 224, 275, 281, 281, 286, 328, 328, 336, 351, 351, 367, 416, 424, 433, 457, 457, 472, 472, 517, 557, 583, 583, 628, 634, 751, 818], "ζ = 1/2*": [-53, -53, 123, 123, 176, 176, 193, 209, 230, 236, 236, 282, 296, 296, 297, 302, 302, 320, 320, 382, 382, 389, 413, 413, 419, 449, 449, 462, 497, 543, 593, 593, 651, 656, 771, 792], "ζ = 3/4*": [-61, -61, 144, 144, 174, 185, 193, 193, 242, 257, 257, 270, 270, 287, 304, 318, 319, 319, 338, 355, 374, 374, 401, 425, 425, 427, 451, 451, 499, 530, 597, 597, 660, 668, 785, 788], "ζ = 1": [-59, -59, 138, 138, 142, 142, 218, 218, 242, 242, 274, 274, 282, 282, 311, 311, 317, 317, 347, 347, 365, 365, 397, 397, 439, 439, 458, 458, 511, 511, 597, 597, 666, 666, 792, 792]}}, "density_of_states": {"bin_width_cm-1": 50, "percent_of_modes": [1, 4, 6, 8, 10, 10, 13, 10, 9, 7, 5, 6, 1, 4, 1, 4, 1], "percent_imaginary": 0.6}, "mean_frequency_cm-1": null, "zero_point_energy_meV_per_atom": null, "vibrational_entropy_J_per_K_mol_atoms": null, "isochoric_heat_capacity_J_per_K_mol_atoms": null}, "structure": {"cell": {"a": 6.623, "c": 6.068}, "sites": [["Nb", "4a", 0, 0, 0], ["V", "4a", 0, 0, 0.4876], ["O", "8b", 0, 0.2984, 0.4788], ["O", "8b", 0, 0.302, 0.99]], "relaxed_in": "r²SCAN+U (U = 1 eV on V)", "starting_structure": "a guess, made by putting other elements into another crystal's structure, and relaxing or resizing it with learned potentials"}, "ground_state": {"method": "r²SCAN+U", "program": "our DFT code", "energy_above_hull_meV_per_atom": 5, "magnetic_order": "ferromagnetic"}, "notes_on_the_results": {"notes": ["There are imaginary modes at 1 of the 4 wavevectors that were calculated. The lowest calculated mode is 59i cm⁻¹ at the zone-boundary point q = (0, 0, 1). It has 85% of its kinetic energy on Nb and 11% on V, and moves the atoms mostly perpendicular to c. Nb moves furthest. So the crystal would distort at 0 K, unless zero-point motion prevents it. Heat can make such a structure stable, which harmonic phonons can't show.", "The optical frequencies at Γ are without the shift of the longitudinal modes, which takes none above the highest.", "The sums over the modes don't count as values, since they need every mode to be real. With every imaginary mode, which is 0.6% of all, taken as a real one of the same size, the sums over the zone give a mean frequency of 367 cm⁻¹, a zero-point energy of 68.2 meV per atom, and at 298 K an entropy of 18.1 and a heat capacity of 19.0 J/(K·mol of atoms). The lowest gap in the spectrum runs from 597 to 628 cm⁻¹.", "The forces are those of its calculated ferromagnetic order at 0 K.", "The remaining notes are on the crystal's structure and ground state.", "The crystal lies 5 meV per atom above another structure of this formula, one from OQMD in space group C2/m."]}, "run_times": {"this_property": ["Our DFT code, r²SCAN+U single point (12 atoms, 6×6×6 k-mesh, spin-polarised): 38 s on 4 vCPUs (AMD EPYC).", "Our DFT code, r²SCAN+U single point, 49 runs (spin-polarised): from 19 s (12 atoms, 6×6×6 k-mesh) to 82 s (24 atoms, 108 k-points) on 16 vCPUs (AMD EPYC), summing to 36 min.", "Our DFT code, PBEsol+U single point, 5 runs (12 atoms, spin-polarised): from 5 s (45 k-points, light settings) to 13 s (7×7×7 k-mesh) on 4 vCPUs (AMD EPYC), summing to 40 s.", "Our DFT code, PBEsol+U search for the lowest filling of the orbitals, 2 runs (12 atoms, 3×3×3 k-mesh, spin-polarised, light settings): 4 to 19 s each on 4 vCPUs (AMD EPYC).", "Our DFT code, PBEsol+U relaxation (12 atoms, 4×4×4 k-mesh, spin-polarised, 6 steps): 13 s on 4 vCPUs (AMD EPYC).", "Our DFT code, PBEsol+U single point with band energies, 3 runs (12 atoms, 7×7×7 k-mesh, spin-polarised): from 21 s (bands at 57 k-points) to 49 s (bands at 62 k-points) on 4 vCPUs (AMD EPYC), summing to 95 s.", "Our DFT code, PBEsol+U DFPT permittivity and Born charges with their ground state (12 atoms, 192 k-points, 384-point k-mesh for the field's response in a reduced basis, 640-point k-mesh for the sum of the electric susceptibility, spin-polarised): 2.3 min on 16 vCPUs (AMD EPYC).", "phonopy, phonon spectrum and thermal properties from given force constants (12 atoms): 5 s on 4 vCPUs (AMD EPYC).", "phonopy, phonon density of states from given force constants (12 atoms): 3 s on 4 vCPUs (AMD EPYC).", "phonopy, phonon dispersion from given force constants (12 atoms): 2 s on 4 vCPUs (AMD EPYC).", "Together these used 10 vCPU-hours."]}}